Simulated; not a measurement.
{"formula": "MnRhPdPt", "space_group": "Pmmm", "property": "electric field gradients and quadrupole couplings", "method": {"name": "r²SCAN", "program": "our DFT code", "known_error": "These runs use our DFT code's usual PAW data, as the ground state did."}, "notes": ["The gradients are for atoms at rest. Vzz is the tensor's principal value of largest size. A coupling is the size of eQVzz/h, for the isotope's tabulated quadrupole moment Q (Stone, IAEA, INDC(NDS)-0833, 2021).", "Spin–orbit coupling is left out, which can move the gradients at and beside Pt. In our tests it moved some heavy elements' by next to nothing, and Bi's in Bi₂Se₃ by over half.", "We haven't compared a gradient at Pt with measurement, so the known error doesn't cover it.", "The gradients are those of the magnetic state, whose order, uneven filling of the orbitals or slight distortion can give a site a gradient or an asymmetry that the structure's symmetry forbids. Where it makes a site's atoms differ, the largest is given. An NQR line leaves out the hyperfine field of that order, which would split it.", "The remaining notes are on the crystal's structure and ground state.", "r²SCAN can give a metal moments that are too large, or that the real one lacks, and can choose the wrong order."], "caution": "Some of these results are doubtful; see the notes after them.", "structure": {"cell": {"a": 3.865, "b": 3.834, "c": 3.909}, "sites": [["Mn", "1a", 0, 0, 0], ["Rh", "1f", 0.5, 0.5, 0], ["Pd", "1d", 0.5, 0, 0.5], ["Pt", "1g", 0, 0.5, 0.5]], "relaxed_in": "r²SCAN", "starting_structure": "a calculated one from the Open Quantum Materials Database"}, "values": {"sites": {"Mn": {"Vzz_1e21_V_per_m2": 0.91, "asymmetry": 0.04, "isotope": "55Mn", "quadrupole_coupling_size_MHz": 7.27, "highest_NQR_line_MHz": 2.18}, "Rh": {"Vzz_1e21_V_per_m2": 1.21, "asymmetry": 0.92}, "Pd": {"Vzz_1e21_V_per_m2": -1.31, "asymmetry": 0.73, "isotope": "105Pd", "quadrupole_coupling_size_MHz": 21.0, "highest_NQR_line_MHz": 5.8}, "Pt": {"Vzz_1e21_V_per_m2": -3.35, "asymmetry": 0.9, "Vzz_axis": "along a"}}}, "ground_state": {"method": "r²SCAN", "program": "our DFT code", "energy_above_hull_meV_per_atom": 56, "magnetic_order": "antiferromagnetic"}, "notes_on_the_results": {"notes": ["By Löwdin's projections in our DFT code, Pt's d orbitals hold 9.00 electrons, and dxy + dx²−y² − (dxz + dyz)/2 − dz² is +0.07, with z along the axis of Vzz. These counts move charge from anions to cations, so they compare only between sites with like neighbours, and to about 0.03 electron. A positive imbalance makes Vzz more positive, but uneven p orbitals, which aren't counted, often outweigh it.", "The gradient at Pd and Pt is what is left of large parts that cancel. In our repeats of gradients over 0.3 × 10²¹ V/m² that passed our other checks, our DFT code's and VASP's sizes differed by over a quarter at 3 of 36 sites of Pd.", "At Mn, Rh and Pd, a coarser mesh of k-points may change the gradient by up to a quarter, or by 0.04 × 10²¹ V/m² where it is small.", "Where the asymmetry is near 1, Vzz's sign and axis say little."]}, "run_times": {"this_property": ["Our DFT code, r²SCAN single point with electric field gradients (8 atoms, 3,388 k-points, spin-polarised): 2.1 min on 16 vCPUs (Intel Xeon).", "Our DFT code, r²SCAN single point with electric field gradients on a coarser k-mesh as a check (8 atoms, 1,584 k-points, spin-polarised): 42 s on 16 vCPUs (Intel Xeon).", "Our DFT code, r²SCAN single point (8 atoms, 800 k-points, spin-polarised): 24 s on 16 vCPUs (AMD EPYC).", "Together these used 51 vCPU-minutes."]}}